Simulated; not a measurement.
{"material": "amorphous Ta₂Zr₂O₉ on GaN", "family": "amorphous insulators on GaN and silicon carbide", "design": {"channel": "GaN", "host": "Zr", "guest": "Ta", "share": 0.5, "nitrogen": 0}, "what": "band alignment of amorphous Ta₂Zr₂O₉ on GaN(0001)", "method": "The line-up is the mean of 10 stacks in r²SCAN, and the insulator's edges are the median of 6 vibrating cells in dielectric-dependent PBE0. All were quenched with the learned potential PET-MAD. The channel's edges are HSE06's, with spin–orbit coupling. The code is our DFT code, but for the channel's lattice and spin–orbit shift and the permittivity, which are VASP's. The interfaces are abrupt, with no interlayer. A stack has a gap if r²SCAN gives it over 0.3 eV at its one k-point. The others are averaged in, and the barriers are unsound if they are the majority. The optical permittivity is from r²SCAN in VASP.", "check_against_measurements": {"summary": "Barriers for holes were compared with 18 photoemission values from three groups, mostly of simple oxides on GaN. A change of insulator within one group's values was 0.63 eV off, against 1.03 eV for predicting no change, but among the metal oxides alone it was hardly better than predicting no change. Barriers for electrons failed the same check (1.6 eV off, no better than no change), and oxynitrides, the interface's own dipole and the other properties are unchecked.", "properties": {"barrier for holes": {"bar": "missed, with an error in a change of 0.63 eV, where 0.5 was allowed and predicting no change gives 1.03", "least_change_taken_as_resolved": "0.65 eV"}}, "failed": {"barrier for electrons": "an error in a change of 1.63 eV, against a bar of 0.50 and 1.60 for predicting no change"}}, "known_limit": "Against 12 measured cases on GaN and SiC, ten of this method's conduction edges were within about 0.8 eV, as often high as low. MgO's was about 3 eV too low, and that of an oxide of Al and Ti 1.5 eV too high. So a change in the barrier for electrons between insulators was no better than predicting none.", "caveats": ["By our own rule, a cell is partly crystallised if its cations' strongest Bragg peak is over half a perfect crystal's. Glassy ones have 0.15 to 0.4 of it, and some lie between.", "The hybrid's gaps of these glasses can miss those of real films by about 2 eV either way. Silica's is 9.9 eV against a measured 8.9 (Afanas'ev and Stesmans, 2000), and MgO's barriers on GaN are 2.3 eV for holes and 0.1 for electrons, against a measured 1.2 and 2.8 (Supardan and colleagues, 2019)."], "against_photoemission": "This very pair wasn't compared. In the check's Ta₂O₅ on GaN, the insulator's conduction edge over the channel's valence edge is 0.78 eV above one group's measured value, and the barrier for holes is 0.44 eV above one group's measured value. In the check's ZrO₂ on GaN, the insulator's conduction edge over the channel's valence edge is 0.32 eV below one group's measured value, and the barrier for holes is 0.75 eV above one group's measured value. This design may miss by another amount.", "percent_of_stacks_with_a_gap": 100.0, "channel_gap_ev": 3.154, "values": {"electron_barrier_ev": 1.381, "hole_barrier_ev": 1.02, "insulator_gap_ev": 5.555, "density_g_cm3": 6.254, "optical_permittivity": 4.12}, "standard_errors_of_sampling": {"electron_barrier_ev": 0.068, "hole_barrier_ev": 0.089, "insulator_gap_ev": 0.079, "density_g_cm3": 0.069, "optical_permittivity": 0.072}, "partly_crystallised_but_counted_with_the_rest": {"stacks": "0 of 10", "cells_of_the_glass": "0 of 6"}, "definitions": "The barrier for holes is the channel's valence edge less the insulator's, and that for electrons is the insulator's conduction edge less the channel's. By our own rule, the glass's valence edge passes over one filled level for every 20 anions, which in oxides usually puts it 0.2 to 0.7 eV under the highest, and with nitrogen can put it further. Its conduction edge passes over up to as many empty levels that are spread over fewer than ten atoms.", "run_times": ["r²SCAN and HSE06 on the channel's crystal in our DFT code (4 atoms): 11 s on 16 vCPUs (Intel Xeon).", "melt, quench and vibrations of the glass with PET-MAD, 6 runs (104 atoms): 978 to 2,252 s each on 4 vCPUs (AMD EPYC, Intel Xeon).", "r²SCAN relaxation of the glass in our DFT code, 6 runs (104 atoms): 138 to 628 s each on 16 vCPUs (AMD EPYC, Intel Xeon).", "levels of the glass in our DFT code, once with HSE06 and twice with dielectric-dependent PBE0, 6 runs (104 atoms): 210 to 450 s each on 16 vCPUs (AMD EPYC).", "melt and quench of the insulator on the channel with PET-MAD, 10 runs (281 atoms): 1,207 to 1,515 s each on 16 vCPUs (AMD EPYC).", "r²SCAN relaxation of the stack in our DFT code, 10 runs (371 atoms): 382 to 901 s each on 16 vCPUs (AMD EPYC, Intel Xeon)."]}